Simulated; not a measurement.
{"formula": "Cs3(B12H12)I", "space_group": "R-3m", "property": "elastic stiffness", "method": {"name": "r²SCAN, from the stresses under strains of about 1% with the atoms relaxed, at 0 K", "program": "dft", "known_error": "In our tests of r²SCAN on semiconductors and insulators without moments, the bulk modulus was typically 6% from the measured one (167 crystals), and the shear modulus 4%, mostly too high (57)."}, "notes": ["The constants are the independent ones, in Voigt's notation, with x along a and y in the plane of a and b.", "The first three moduli are a polycrystal's, as Hill's means of Reuss's and Voigt's bounds, and they give the sound speeds and the Debye temperature. The hydrostatic bulk modulus is a single crystal's, in the limit of zero pressure. The minimum conductivity is Cahill's estimate of what vibrations alone would carry in the same solid fully disordered, at high temperature, and isn't the crystal's.", "An elastically stable crystal can still have unstable vibrations.", "The values leave out spin–orbit coupling.", "The remaining notes are on the crystal's structure and ground state.", "The gap in r²SCAN is typically 20 to 30% too narrow, by our tests.", "With spin–orbit coupling a gap in r²SCAN is usually too narrow, so it needn't be nearer the real one than the gap without."], "structure": {"cell": {"a": 10.75, "c": 11.952}, "sites": [["Cs", "9d", 0.5, 0, 0.5], ["B", "18h", 0.0551, 0.9449, 0.3875], ["B", "18h", 0.0892, 0.9108, 0.5266], ["H", "18h", 0.0944, 0.9056, 0.3082], ["H", "18h", 0.1525, 0.8475, 0.5461], ["I", "3a", 0, 0, 0]], "relaxed_in": "r²SCAN", "starting_structure": "a calculated one from the Materials Project"}, "values": {"bulk_modulus_GPa": 12.8, "shear_modulus_GPa": 7.9, "young_modulus_GPa": 19.8, "poisson_ratio": 0.24, "elastically_stable": true, "elastic_constants_GPa": {"C11": 22.6, "C12": 7.4, "C13": 9.3, "C33": 18.6, "C44": 10.7, "C14": 1.5}, "density_g_per_cm3": 2.78, "hydrostatic_bulk_modulus_GPa": 12.8, "bulk_modulus_bounds_GPa": [12.8, 12.8], "shear_modulus_bounds_GPa": [7.6, 8.3], "universal_anisotropy_index": 0.5, "bulk_over_shear_modulus": 1.62, "young_moduli_along_x_y_z_GPa": [17.2, 17.2, 12.8], "linear_compressibilities_along_x_y_z_per_TPa": [24.2, 24.2, 29.6], "longitudinal_sound_speed_km_per_s": 2.9, "transverse_sound_speed_km_per_s": 1.69, "mean_sound_speed_km_per_s": 1.88, "debye_temperature_K": 230, "minimum_lattice_thermal_conductivity_W_per_m_K": 0.6}, "ground_state": {"method": "r²SCAN", "program": "dft", "energy_above_hull_meV_per_atom": 0, "magnetic_order": "none"}, "run_times": {"this_property": ["r²SCAN relaxation in a fixed cell for the elastic constants, 5 runs (28 atoms, 54 k-points): from 11 s (3 steps) to 30 s (4 steps) on 16 vCPUs, summing to 83 s."]}}